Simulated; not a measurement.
{"formula": "Sb2O3", "space_group": "P2_12_12_1", "property": "orbital make-up of the electronic states", "method": {"name": "r²SCAN, with Löwdin's projections of the states", "program": "our DFT code", "known_error": "In our tests on 61 crystals, our DFT code and VASP agreed within 0.05 eV on a centre and 1 point on a share nine times in ten, but another choice of orbitals often changes a share by 10 to 60% of itself, and typically moves a centre by 0.1 eV, or by 0.3 for an early metal's d and 0.7 for a metal's p."}, "notes": ["Our DFT code projects the states on free atoms' orbitals, made orthogonal by Löwdin's method, and our own script averages over energy, so counts and shares are approximate.", "A shell's centre is the mean energy of the middle 80% of its filled states, over all its element's atoms, and its marks are the means around their 10% and 90% points. Its count includes its share of the bonds, so a formally empty shell has one too.", "What a shell has below the lowest energy that is counted, as in the 2s bands of N, O and F, is left out, so its count can be short.", "Energies are from the valence-band top, and states are counted down to −12 eV, or −17 for Sb 5s. A shell may have gaps between its marks, so its centre is a mean and needn't be a level. Weight in a distant band can pull a mark far out, and the centre too.", "The shares of the highest filled and the lowest empty state are means over any states that are degenerate with them. Those within 0.3 eV can differ, since a flatter band nearby can outweigh that state.", "The rest of the states lies in shells that aren't named, such as most elements' outer s, or in no orbital, as between the atoms.", "These states are calculated without spin–orbit coupling, which would split Sb 5p.", "The remaining notes are on the crystal's structure and ground state.", "The measured crystal that matches it was made under high pressure, and may be only metastable at normal pressure.", "A real form can lie above another if it is made at high pressure or temperature. DFT can also misrank two forms, as r²SCAN puts rutile above anatase, and hcp Co above bcc.", "The gap in r²SCAN is typically 20 to 30% too narrow, by our tests."], "caution": "The crystal's structure or ground state is in some doubt; see the notes after the results.", "structure": {"cell": {"a": 7.611, "b": 7.719, "c": 11.809}, "sites": [["Sb", "4a", 0.0078, 0.012, 0.243], ["Sb", "4a", 0.0377, 0.566, 0.7617], ["Sb", "4a", 0.222, 0.2905, 0.485], ["Sb", "4a", 0.2312, 0.2421, 0.0168], ["O", "4a", 0.0146, 0.3598, 0.3922], ["O", "4a", 0.0654, 0.6848, 0.614], ["O", "4a", 0.0612, 0.2188, 0.1432], ["O", "4a", 0.1358, 0.7649, 0.8504], ["O", "4a", 0.1556, 0.4831, 0.9905], ["O", "4a", 0.2555, 0.4275, 0.7474]], "relaxed_in": "r²SCAN", "starting_structure": "a measured one from the Crystallography Open Database"}, "values": {"filled_shells": {"Sb 5s": {"electrons_per_atom": 1.5, "centre_eV": -5.87, "lower_mark_eV": -9.3, "upper_mark_eV": -0.5}, "Sb 5p": {"electrons_per_atom": 1.6, "centre_eV": -3.3, "lower_mark_eV": -5.7, "upper_mark_eV": -0.5}, "O 2p": {"electrons_per_atom": 5.0, "centre_eV": -2.94, "lower_mark_eV": -6.7, "upper_mark_eV": -1.0}}, "shares_within_0.3_eV_of_the_valence_band_top_percent": {"O 2p": 50, "Sb 5p": 24, "Sb 5s": 23, "the rest": 2}, "shares_within_0.3_eV_of_the_conduction_band_bottom_percent": {"Sb 5p": 71, "O 2p": 8, "Sb 5s": 3, "the rest": 17}, "shares_of_the_highest_filled_state_percent": {"O 2p": 48, "Sb 5p": 26, "Sb 5s": 23, "the rest": 2}, "shares_of_the_lowest_empty_state_percent": {"Sb 5p": 71, "O 2p": 7, "Sb 5s": 4, "the rest": 17}}, "ground_state": {"method": "r²SCAN", "program": "our DFT code", "energy_above_hull_meV_per_atom": 33, "magnetic_order": "none"}, "notes_on_the_results": {"notes": ["The remaining notes are on the crystal's structure and ground state.", "Its volume ends 5% larger than in the measured structure from which it began, which is beyond the usual error.", "The crystal lies 33 meV per atom above another structure of this formula, a measured one (COD 9007609) in space group Fd-3m, made of separate Sb₄O₆ molecules."]}, "run_times": {"this_property": ["Our DFT code, r²SCAN single point with density of states (40 atoms, 48 k-points, 280-point k-mesh for the density of states): 3.9 min on 16 vCPUs (AMD EPYC)."]}}